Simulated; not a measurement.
{"formula": "Pb2O3", "space_group": "P2_1/c", "property": "relaxed structure and ground state", "method": {"name": "revPBE+D3", "program": "dft", "in_general": "The crystal is relaxed with density functional theory in a plane-wave PAW code, using revPBE+D3, with spin. That is revPBE, a GGA functional, with the D3(BJ) correction for dispersion forces. DFT starts from a learned potential's guess (PET-MAD or PET-OMat) where that lies near the starting structure, and from the starting structure too where the guess goes far. A few collinear magnetic orders are tried wherever a moment survives, and the relaxation keeps the starting symmetry unless such an order lowers it. All this is at 0 K, for perfectly ordered crystals, without zero-point energy, spin–orbit coupling or a Hubbard U.", "caveats": ["Spin–orbit coupling, which is left out, may narrow or close this gap. In our tests on 186 insulators with lead, pooled over methods from PBE and r²SCAN to hybrids and G₀W₀, it took 0.3 eV off the gap in the median, and up to 1.4."]}, "structure": {"cell": {"a": 7.626, "b": 5.708, "c": 7.875, "beta": 112.95}, "sites": [["Pb", "4e", 0.0904, 0.246, 0.117], ["Pb", "4e", 0.389, 0.7397, 0.8597], ["O", "4e", 0.0739, 0.0631, 0.3622], ["O", "4e", 0.1917, 0.5928, 0.5496], ["O", "4e", 0.3716, 0.1277, 0.7702]], "relaxed_in": "revPBE+D3", "starting_structure": "a calculated one from the Materials Project", "before_relaxation": {"space_group": "P2_1/c", "cell": {"a": 7.601, "b": 5.681, "c": 7.851, "beta": 112.93}, "sites": [["Pb", "4e", 0.0886, 0.2456, 0.1171], ["Pb", "4e", 0.3877, 0.7417, 0.8539], ["O", "4e", 0.0663, 0.0675, 0.3596], ["O", "4e", 0.1906, 0.5912, 0.5504], ["O", "4e", 0.3687, 0.1269, 0.7651]]}}, "values": {"volume_Å3_per_atom": 15.78, "density_g_per_cm3": 9.73, "formation_energy_eV_per_atom": -0.949, "band_gap_eV": 1.13, "least_direct_gap_eV": 1.18, "magnetic_order": "none"}, "notes_on_the_results": {"notes": ["Relaxed Pb₂O₃: space group P2_1/c, 20 atoms in the primitive cell, 15.78 Å³ per atom, 9.73 g/cm³", "Neighbours: Pb1 has 6 O (1 at 2.14, 2 at 2.22 and 3 at 2.24 Å) [PbO₆ octahedron, angles 81 to 99°]. Pb2 has 6 O at 2.31 to 2.97 Å [2 more O at 3.46 to 3.56 Å]. O1 has 4 Pb (3 at 2.24 and 1 at 2.97 Å). O2 has 4 Pb (2 at 2.22, 1 at 2.46 and 1 at 2.68 Å). O3 has 4 Pb (3 at 2.14 to 2.50 and 1 at 2.87 Å). The shortest Pb–Pb distance is 3.35 Å.", "Formation energy: −0.949 eV per atom, from fcc Pb (space group Fm-3m) and O₂ molecules.", "Magnetism: no moments survive from a start with parallel spins.", "Band gap (revPBE+D3): 1.13 eV, indirect, from a point near k = (0, 0.22, 0) to the zone-boundary point k = (0.5, 0, 0). The least direct gap is 1.18 eV, at the zone-boundary point k = (0.5, 0, 0). Spin–orbit coupling, which is left out, may narrow or close this gap. In our tests on 186 insulators with lead, pooled over methods from PBE and r²SCAN to hybrids and G₀W₀, it took 0.3 eV off the gap in the median, and up to 1.4. Here k is in the reciprocal axes of the conventional cell."]}, "run_times": {"this_calculation": ["revPBE+D3 single point, 2 runs (20 atoms): 20 s (36 k-points, spin-polarised) and 27 s (120 k-points) on 4 vCPUs (AMD EPYC).", "revPBE+D3 relaxation (20 atoms, 36 k-points, 8 steps): 8 s on 16 vCPUs (AMD EPYC).", "revPBE+D3 single point with band energies, 2 runs (20 atoms, 36 k-points): 20 s (bands at 94 k-points) and 20 s (bands at 70 k-points) on 16 vCPUs.", "revPBE+D3 single point with band energies (20 atoms, 36 k-points, bands at 27 k-points): 26 s on 4 vCPUs (AMD EPYC).", "s-dftd3, D3 dispersion energies at several volumes (20 atoms): 2 s on 4 vCPUs (Intel Xeon).", "Together these used 18 vCPU-minutes."]}}